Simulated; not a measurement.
{"formula": "Ba8In6O17", "space_group": "C2/m", "property": "electronic permittivity and Born charges", "method": {"name": "HSE06 perturbation theory, with the ions held, on the structure from r²SCAN", "program": "dft", "known_error": "In our tests of HSE06 on 19 crystals without moments, the electronic permittivity was typically 2% from the measured one, and at worst 35% too low."}, "notes": ["The indices and the reflectance, at normal incidence, hold well below the gap and above the vibrations, and the polarisability is by Clausius and Mossotti's relation. A single permittivity is a mean over directions, and the single index and the reflectance follow from the mean electronic permittivity. The principal indices are listed lowest first, and the birefringence is their spread.", "Tensors have x along a and y in the plane of a and b, and a Born tensor is that of the atom at its site's listed position, with a row for each direction of the field. An element's sites are numbered in the structure's order.", "The remaining notes are on the crystal's structure and ground state.", "The gap of an oxide of Zn, Cd, In or tetravalent Sn in r²SCAN is often half the real one."], "caution": "Some of these results are doubtful; see the notes after them.", "structure": {"cell": {"a": 6.122, "b": 29.406, "c": 6.107, "beta": 90.07}, "sites": [["Ba", "8j", 0.2429, 0.2055, 0.7654], ["Ba", "8j", 0.2431, 0.4316, 0.2573], ["In", "4i", 0.2368, 0, 0.2361], ["In", "8j", 0.229, 0.3598, 0.726], ["O", "2a", 0, 0, 0], ["O", "2b", 0, 0.5, 0], ["O", "2c", 0, 0, 0.5], ["O", "4g", 0, 0.3629, 0], ["O", "4h", 0, 0.1339, 0.5], ["O", "4h", 0, 0.3415, 0.5], ["O", "8j", 0.1841, 0.2074, 0.1946], ["O", "8j", 0.189, 0.432, 0.6927]], "relaxed_in": "r²SCAN", "starting_structure": "a calculated one from the Materials Project"}, "values": {"electronic_permittivity": 3.92, "refractive_index": 1.98, "principal_refractive_indices": [1.913, 2.0, 2.028], "birefringence": 0.116, "reflectance_below_the_gap": 0.108, "electronic_polarisability_Å3_per_formula_unit": 64.8, "electronic_permittivity_tensor": [[3.89, 0, -0.23], [0, 4.0, 0], [-0.23, 0, 3.88]], "born_charges_e": [{"site": "Ba1", "mean": 2.62, "tensor": [[2.64, -0.22, -0.13], [-0.12, 2.63, 0.36], [-0.13, 0.36, 2.6]]}, {"site": "Ba2", "mean": 2.65, "tensor": [[2.82, 0.26, 0.36], [0.22, 2.33, -0.25], [0.36, -0.28, 2.8]]}, {"site": "In1", "mean": 3.14, "tensor": [[3.08, 0, -0.61], [0, 3.27, 0], [-0.6, 0, 3.07]]}, {"site": "In2", "mean": 3.05, "tensor": [[2.98, -0.13, -0.72], [-0.36, 3.21, -0.37], [-0.71, -0.2, 2.96]]}, {"site": "O1", "mean": -2.31, "tensor": [[-2.59, 0, -0.44], [0, -1.75, 0], [-0.44, 0, -2.58]]}, {"site": "O2", "mean": -2.37, "tensor": [[-2.59, 0, 0.57], [0, -1.93, 0], [0.36, 0, -2.57]]}, {"site": "O3", "mean": -2.36, "tensor": [[-2.58, 0, 0.35], [0, -1.94, 0], [0.58, 0, -2.58]]}, {"site": "O4", "mean": -2.32, "tensor": [[-2.31, 0, 0.4], [0, -1.9, 0], [0.67, 0, -2.73]]}, {"site": "O5", "mean": -2.32, "tensor": [[-2.77, 0, 0.66], [0, -1.88, 0], [0.42, 0, -2.31]]}, {"site": "O6", "mean": -2.31, "tensor": [[-2.52, 0, -0.25], [0, -1.84, 0], [-0.25, 0, -2.57]]}, {"site": "O7", "mean": -2.36, "tensor": [[-2.23, 0.17, 0.15], [0.05, -2.69, 0.09], [0.13, 0.21, -2.16]]}, {"site": "O8", "mean": -2.3, "tensor": [[-2.01, -0.22, 0.12], [0.01, -2.9, 0], [0.12, -0.25, -1.99]]}]}, "ground_state": {"method": "r²SCAN", "program": "dft", "energy_above_hull_meV_per_atom": 80, "magnetic_order": "none"}, "notes_on_the_results": {"notes": ["Those differ slightly, which adds to the error of any difference between the runs, and can by itself fail a check.", "The field's k-mesh was a little too coarse. So HSE06's response is corrected by two thirds of the change that r²SCAN shows from that mesh to a converged one, since HSE06's electronic permittivity changed by about that share in our tests. Uncorrected, the mean electronic permittivity is 3.89.", "Where the gap without exact exchange is narrow or closed, as it is here, HSE06's electronic permittivity can be far off.", "The structure's stability wasn't tested in HSE06. In r²SCAN a vibration at Γ is imaginary, at 81i cm⁻¹.", "The remaining notes are on the crystal's structure and ground state.", "The crystal's relaxation began in space group P-1 with 31 atoms in the primitive cell, and ended within 0.03 Å of the higher symmetry of space group C2/m."]}, "run_times": {"this_property": ["HSE06 single point (31 atoms, 16 k-points): 56 s on 16 vCPUs (Intel Xeon).", "HSE06 DFPT permittivity and Born charges with their ground state (31 atoms, 16 k-points): 33 min on 32 vCPUs (Intel Xeon).", "r²SCAN DFPT permittivity and Born charges with their ground state (31 atoms, 16 k-points): 3.2 min on 16 vCPUs (AMD EPYC).", "r²SCAN DFPT permittivity and Born charges with their ground state (31 atoms, 50 k-points, further k-points of its own for the field's response): 24 s on one H100 GPU.", "Together these used 19 vCPU-hours and 24 s of an H100."]}}